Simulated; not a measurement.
{"material": "MgS₀.₉₃₇₅Se₀.₀₆₂₅/In₀.₄₃₇₅Al₀.₅₆₂₅P on GaAs(110)", "family": "junctions between semiconductors of different families", "design": {"substrate": "GaAs", "face": "110", "first": "MgS0.9375Se0.0625", "second": "In0.4375Al0.5625P"}, "junction": "MgS₀.₉₃₇₅Se₀.₀₆₂₅/In₀.₄₃₇₅Al₀.₅₆₂₅P on GaAs(110)", "substrate": "GaAs", "face": "110", "method": "VASP 6.6.1, with our DFT code for an unfolding. Each layer is strained to the substrate's lattice and relaxed in r²SCAN+rVV10. Its band edges are HSE06's, plus the shift that spin–orbit coupling gives the valence edge in r²SCAN. A superlattice of the two, relaxed in r²SCAN, lines them up. An alloy's conduction edge is the centre of its lowest unfolded valley. In the second layer, high levels have a lower weight in that centre, which falls to nothing between 1.2 and 1.6 eV above the mean energy of the lower half of the valley's weight. In both layers, the small cell gives only each valley's mean over its equivalent points, which is split as the same strain splits it in the parent crystals, by their HSE06 runs. A parent with no gap, or with no run under this sign of strain, takes a similar crystal's splitting. An alloy's valence edge comes from the centre of its cell's three top levels, split again by the standard three-band formula, with its parents' calculated splitting under this strain and the cell's own strength of spin–orbit coupling. In the first layer, our DFT code unfolded the small cell's top levels in HSE06, to see which belong to Γ. In the first layer, the highest three do.", "check_against_measurements": {"summary": "Against 14 measured junctions between families, the barrier for holes missed by 0.38 eV on average and by up to 0.75. Ten have germanium or its tin alloy as one side, six of them from one laboratory, and all ten steps came out too large in size. Only two join a III–V to a II–VI, and both came out about 0.2 eV too small. The other two, with silicon and copper chloride, came out 0.6 eV too small, and silicon-rich layers were left out of these rules after that was seen. Ten were measured on (001), where the offset depends on the interface's make-up, and all were calculated on (110). Barriers for electrons missed by 0.34 on average, their changes were no better than predicting none, and the gaps weren't scored.", "properties": {"barrier for holes": {"bar": "missed, with values 0.38 eV off on average against a bar of 0.34, though its error in a change is 0.17 where predicting no change has 0.49", "least_change_taken_as_resolved": "0.65 eV"}}, "failed": {"barrier for electrons": "an error in a change of 0.34 eV, against a bar of 0.17 and 0.33 for predicting no change"}}, "limits": "The atoms are at rest and the interfaces abrupt. Each layer is taken as coherent and uniform, whether or not it could be grown so. This method's gaps are mostly too small, by up to about 0.3 eV in cubic III–V compounds, 0.5 in cubic II–VI ones and 0.9 in ZnO, so it can close a narrow gap that is really open. Real interfaces between families mix and dope each other, which is left out. Against the centre of the top levels in cells of 256 atoms, in r²SCAN without spin–orbit coupling, an alloy's valence edge was mostly within 0.04 eV, but up to 0.12 too low in alloys of very unlike anions, whose highest, partly localised level lay up to 0.18 above it. The small cell also mixes the valleys, so the conduction edge can lie 0.3 eV or more above the cell's lowest level, and is then uncertain by about 0.1. The check against measurements was made without the lower weight of high levels or the parents' splitting of the valleys, so it doesn't test those steps.", "definition": "A barrier is the step in energy that a carrier meets in passing from the first layer into the second, as the mean of the superlattice's two interfaces. For electrons it is the second layer's conduction edge less the first's, and for holes the first layer's valence edge less the second's.", "barriers_eV": {"HSE06": {"electrons": -0.293, "holes": -1.813}, "HSE06 with spin–orbit coupling": {"electrons": -0.293, "holes": -1.785}}, "alignment_as_calculated": "of type I, with both carriers in the second layer, though its smaller barrier is near enough to zero for the method's error to change the type", "first_layer": {"material": "MgS0.9375Se0.0625", "cell": "one special quasirandom structure of 32 atoms", "unstrained_a_by_Vegards_law_A": 5.665, "mean_strain_in_plane_percent": -0.25, "strain_along_growth_axis_percent": 0.27, "mean_tensile_stress_in_plane_GPa": -0.2, "mean_bond_lengths_A": {"Mg–S": 2.446, "Mg–Se": 2.533}, "band_gap_eV": {"HSE06": 4.392, "HSE06 with spin–orbit coupling": 4.34}, "HSE06_valleys_above_conduction_edge_eV": {"Γ": [0.0], "X": [0.32, 0.32, 0.31], "Δ": [0.52, 0.52, 0.51], "L": [1.72, 1.72, 1.7, 1.7]}, "splitting_of_top_two_valence_bands_from_its_parents_under_this_strain_eV": 0.018, "small_cells_own_highest_level_above_the_valence_edge_eV": 0.011, "structure_before_relaxing": {"cell_A": [[7.992, 0.0, 0.0], [0.0, 11.302, 0.0], [0.0, 0.0, 8.023]], "symbols": ["Mg", "S", "Mg", "S", "Mg", "S", "Mg", "S", "Mg", "S", "Mg", "S", "Mg", "S", "Mg", "S", "Mg", "S", "Mg", "S", "Mg", "S", "Mg", "S", "Mg", "S", "Mg", "S", "Mg", "S", "Mg", "Se"], "positions_A": [[0.0, 0.0, 1.003], [0.0, 1.413, 3.009], [1.998, 2.826, 3.009], [1.998, 4.238, 1.003], [0.0, 0.0, 5.015], [0.0, 1.413, 7.02], [1.998, 2.826, 7.02], [1.998, 4.238, 5.015], [0.0, 5.651, 1.003], [0.0, 7.064, 3.009], [1.998, 8.476, 3.009], [1.998, 9.889, 1.003], [0.0, 5.651, 5.015], [0.0, 7.064, 7.02], [1.998, 8.476, 7.02], [1.998, 9.889, 5.015], [3.996, 0.0, 1.003], [3.996, 1.413, 3.009], [5.994, 2.826, 3.009], [5.994, 4.238, 1.003], [3.996, 0.0, 5.015], [3.996, 1.413, 7.02], [5.994, 2.826, 7.02], [5.994, 4.238, 5.015], [3.996, 5.651, 1.003], [3.996, 7.064, 3.009], [5.994, 8.476, 3.009], [5.994, 9.889, 1.003], [3.996, 5.651, 5.015], [3.996, 7.064, 7.02], [5.994, 8.476, 7.02], [5.994, 9.889, 5.015]]}, "structure_after_relaxing": {"cell_A": [[7.992, 0.0, 0.0], [0.0, 11.302, 0.0], [0.0, 0.0, 8.033]], "symbols": ["Mg", "S", "Mg", "S", "Mg", "S", "Mg", "S", "Mg", "S", "Mg", "S", "Mg", "S", "Mg", "S", "Mg", "S", "Mg", "S", "Mg", "S", "Mg", "S", "Mg", "S", "Mg", "S", "Mg", "S", "Mg", "Se"], "positions_A": [[0.001, 0.023, 1.004], [0.013, 1.415, 3.022], [1.998, 2.842, 3.022], [1.998, 4.224, 1.013], [0.06, 0.034, 5.045], [0.006, 1.443, 7.039], [1.998, 2.856, 7.029], [1.997, 4.255, 5.018], [0.001, 5.619, 1.006], [0.015, 7.057, 2.981], [1.998, 8.502, 2.988], [1.998, 9.908, 0.991], [0.0, 5.675, 4.998], [0.013, 7.026, 7.043], [1.998, 8.457, 7.051], [1.999, 9.86, 5.033], [3.996, 0.024, 1.003], [3.983, 1.415, 3.021], [5.994, 2.808, 3.031], [5.993, 4.212, 1.013], [3.939, 0.034, 5.044], [3.99, 1.443, 7.038], [5.994, 2.852, 7.005], [5.993, 4.258, 5.005], [3.994, 5.619, 1.005], [3.98, 7.058, 2.98], [5.994, 8.437, 2.934], [5.994, 9.907, 0.995], [3.994, 5.676, 4.997], [3.983, 7.026, 7.043], [5.994, 8.403, 7.108], [5.995, 9.861, 5.031]]}}, "second_layer": {"material": "In0.4375Al0.5625P", "cell": "one special quasirandom structure of 32 atoms", "unstrained_a_by_Vegards_law_A": 5.648, "mean_strain_in_plane_percent": 0.05, "strain_along_growth_axis_percent": -0.24, "mean_tensile_stress_in_plane_GPa": 0.4, "mean_bond_lengths_A": {"Al–P": 2.381, "In–P": 2.533}, "band_gap_eV": {"HSE06": 2.285, "HSE06 with spin–orbit coupling": 2.262}, "HSE06_valleys_above_conduction_edge_eV": {"X": [0.0, 0.0, 0.0], "Δ": [0.11, 0.11, 0.12], "Γ": [0.48], "L": [0.58, 0.58, 0.59, 0.59]}, "splitting_of_top_two_valence_bands_from_its_parents_under_this_strain_eV": 0.004, "small_cells_own_highest_level_above_the_valence_edge_eV": 0.04, "structure_before_relaxing": {"cell_A": [[7.992, 0.0, 0.0], [0.0, 11.302, 0.0], [0.0, 0.0, 7.985]], "symbols": ["In", "P", "In", "P", "Al", "P", "Al", "P", "In", "P", "In", "P", "Al", "P", "In", "P", "In", "P", "Al", "P", "Al", "P", "Al", "P", "Al", "P", "In", "P", "Al", "P", "Al", "P"], "positions_A": [[0.0, 0.0, 0.998], [0.0, 1.413, 2.994], [1.998, 2.826, 2.994], [1.998, 4.238, 0.998], [0.0, 0.0, 4.991], [0.0, 1.413, 6.987], [1.998, 2.826, 6.987], [1.998, 4.238, 4.991], [0.0, 5.651, 0.998], [0.0, 7.064, 2.994], [1.998, 8.476, 2.994], [1.998, 9.889, 0.998], [0.0, 5.651, 4.991], [0.0, 7.064, 6.987], [1.998, 8.476, 6.987], [1.998, 9.889, 4.991], [3.996, 0.0, 0.998], [3.996, 1.413, 2.994], [5.994, 2.826, 2.994], [5.994, 4.238, 0.998], [3.996, 0.0, 4.991], [3.996, 1.413, 6.987], [5.994, 2.826, 6.987], [5.994, 4.238, 4.991], [3.996, 5.651, 0.998], [3.996, 7.064, 2.994], [5.994, 8.476, 2.994], [5.994, 9.889, 0.998], [3.996, 5.651, 4.991], [3.996, 7.064, 6.987], [5.994, 8.476, 6.987], [5.994, 9.889, 4.991]]}, "structure_after_relaxing": {"cell_A": [[7.992, 0.0, 0.0], [0.0, 11.302, 0.0], [0.0, 0.0, 7.969]], "symbols": ["In", "P", "In", "P", "Al", "P", "Al", "P", "In", "P", "In", "P", "Al", "P", "In", "P", "In", "P", "Al", "P", "Al", "P", "Al", "P", "Al", "P", "In", "P", "Al", "P", "Al", "P"], "positions_A": [[-0.037, 0.054, 0.962], [-0.11, 1.442, 3.085], [2.013, 2.851, 3.04], [2.096, 4.213, 0.89], [-0.034, 0.062, 5.014], [-0.001, 1.553, 6.873], [2.013, 2.858, 6.926], [1.997, 4.35, 5.095], [-0.034, 5.594, 0.958], [0.002, 6.948, 3.095], [2.021, 8.448, 3.049], [1.998, 9.89, 1.0], [-0.032, 5.603, 5.012], [-0.107, 7.063, 6.857], [2.02, 8.447, 6.917], [2.003, 10.095, 4.984], [4.032, 0.054, 0.958], [4.107, 1.417, 3.094], [5.979, 2.844, 3.035], [5.895, 4.103, 0.995], [4.024, 0.052, 5.012], [3.996, 1.529, 6.857], [5.978, 2.851, 6.926], [5.993, 4.238, 4.982], [4.03, 5.586, 0.961], [3.998, 6.857, 2.993], [5.973, 8.447, 3.047], [5.993, 9.775, 0.894], [4.027, 5.601, 5.008], [4.109, 6.972, 6.959], [5.977, 8.45, 6.925], [5.982, 9.98, 5.097]]}}, "superlattice_before_relaxing": {"cell_A": [[7.992, 0.0, 0.0], [0.0, 11.302, 0.0], [0.0, 0.0, 32.004]], "symbols": ["Mg", "S", "Mg", "S", "Mg", "S", "Mg", "S", "Mg", "S", "Mg", "S", "Mg", "S", "Mg", "S", "Mg", "S", "Mg", "S", "Mg", "S", "Mg", "S", "Mg", "S", "Mg", "S", "Mg", "S", "Mg", "Se", "Mg", "S", "Mg", "S", "Mg", "S", "Mg", "S", "Mg", "S", "Mg", "S", "Mg", "S", "Mg", "S", "Mg", "S", "Mg", "S", "Mg", "S", "Mg", "S", "Mg", "S", "Mg", "S", "Mg", "S", "Mg", "Se", "In", "P", "In", "P", "Al", "P", "Al", "P", "In", "P", "In", "P", "Al", "P", "In", "P", "In", "P", "Al", "P", "Al", "P", "Al", "P", "Al", "P", "In", "P", "Al", "P", "Al", "P", "In", "P", "In", "P", "Al", "P", "Al", "P", "In", "P", "In", "P", "Al", "P", "In", "P", "In", "P", "Al", "P", "Al", "P", "Al", "P", "Al", "P", "In", "P", "Al", "P", "Al", "P"], "positions_A": [[0.001, 0.023, 1.004], [0.013, 1.415, 3.022], [1.998, 2.842, 3.022], [1.998, 4.224, 1.013], [0.06, 0.034, 5.045], [0.006, 1.443, 7.039], [1.998, 2.856, 7.029], [1.997, 4.255, 5.018], [0.001, 5.619, 1.006], [0.015, 7.057, 2.981], [1.998, 8.502, 2.988], [1.998, 9.908, 0.991], [0.0, 5.675, 4.998], [0.013, 7.026, 7.043], [1.998, 8.457, 7.051], [1.999, 9.86, 5.033], [3.996, 0.024, 1.003], [3.983, 1.415, 3.021], [5.994, 2.808, 3.031], [5.993, 4.212, 1.013], [3.939, 0.034, 5.044], [3.99, 1.443, 7.038], [5.994, 2.852, 7.005], [5.993, 4.258, 5.005], [3.994, 5.619, 1.005], [3.98, 7.058, 2.98], [5.994, 8.437, 2.934], [5.994, 9.907, 0.995], [3.994, 5.676, 4.997], [3.983, 7.026, 7.043], [5.994, 8.403, 7.108], [5.995, 9.861, 5.031], [0.001, 0.023, 9.037], [0.013, 1.415, 11.055], [1.998, 2.842, 11.055], [1.998, 4.224, 9.047], [0.06, 0.034, 13.079], [0.006, 1.443, 15.073], [1.998, 2.856, 15.063], [1.997, 4.255, 13.051], [0.001, 5.619, 9.04], [0.015, 7.057, 11.015], [1.998, 8.502, 11.021], [1.998, 9.908, 9.024], [0.0, 5.675, 13.031], [0.013, 7.026, 15.077], [1.998, 8.457, 15.084], [1.999, 9.86, 13.066], [3.996, 0.024, 9.036], [3.983, 1.415, 11.055], [5.994, 2.808, 11.064], [5.993, 4.212, 9.047], [3.939, 0.034, 13.078], [3.99, 1.443, 15.072], [5.994, 2.852, 15.039], [5.993, 4.258, 13.038], [3.994, 5.619, 9.039], [3.98, 7.058, 11.014], [5.994, 8.437, 10.967], [5.994, 9.907, 9.028], [3.994, 5.676, 13.03], [3.983, 7.026, 15.076], [5.994, 8.403, 15.141], [5.995, 9.861, 13.065], [7.955, 0.054, 17.028], [7.882, 1.442, 19.152], [2.013, 2.851, 19.106], [2.096, 4.213, 16.957], [7.958, 0.062, 21.081], [7.99, 1.553, 22.94], [2.013, 2.858, 22.993], [1.997, 4.35, 21.162], [7.958, 5.594, 17.025], [0.002, 6.948, 19.162], [2.021, 8.448, 19.116], [1.998, 9.89, 17.067], [7.96, 5.603, 21.079], [7.884, 7.063, 22.923], [2.02, 8.447, 22.984], [2.003, 10.095, 21.051], [4.032, 0.054, 17.025], [4.107, 1.417, 19.161], [5.979, 2.844, 19.102], [5.895, 4.103, 17.062], [4.024, 0.052, 21.079], [3.996, 1.529, 22.924], [5.978, 2.851, 22.993], [5.993, 4.238, 21.048], [4.03, 5.586, 17.028], [3.998, 6.857, 19.06], [5.973, 8.447, 19.114], [5.993, 9.775, 16.961], [4.027, 5.601, 21.075], [4.109, 6.972, 23.026], [5.977, 8.45, 22.991], [5.982, 9.98, 21.164], [7.955, 0.054, 24.997], [7.882, 1.442, 27.121], [2.013, 2.851, 27.075], [2.096, 4.213, 24.926], [7.958, 0.062, 29.049], [7.99, 1.553, 30.908], [2.013, 2.858, 30.962], [1.997, 4.35, 29.131], [7.958, 5.594, 24.994], [0.002, 6.948, 27.13], [2.021, 8.448, 27.085], [1.998, 9.89, 25.035], [7.96, 5.603, 29.047], [7.884, 7.063, 30.892], [2.02, 8.447, 30.953], [2.003, 10.095, 29.02], [4.032, 0.054, 24.994], [4.107, 1.417, 27.129], [5.979, 2.844, 27.07], [5.895, 4.103, 25.031], [4.024, 0.052, 29.047], [3.996, 1.529, 30.893], [5.978, 2.851, 30.962], [5.993, 4.238, 29.017], [4.03, 5.586, 24.997], [3.998, 6.857, 27.029], [5.973, 8.447, 27.082], [5.993, 9.775, 24.929], [4.027, 5.601, 29.044], [4.109, 6.972, 30.994], [5.977, 8.45, 30.96], [5.982, 9.98, 29.133]]}, "superlattice_after_relaxing": {"cell_A": [[7.992, 0.0, 0.0], [0.0, 11.302, 0.0], [0.0, 0.0, 32.004]], "symbols": ["Mg", "S", "Mg", "S", "Mg", "S", "Mg", "S", "Mg", "S", "Mg", "S", "Mg", "S", "Mg", "S", "Mg", "S", "Mg", "S", "Mg", "S", "Mg", "S", "Mg", "S", "Mg", "S", "Mg", "S", "Mg", "Se", "Mg", "S", "Mg", "S", "Mg", "S", "Mg", "S", "Mg", "S", "Mg", "S", "Mg", "S", "Mg", "S", "Mg", "S", "Mg", "S", "Mg", "S", "Mg", "S", "Mg", "S", "Mg", "S", "Mg", "S", "Mg", "Se", "In", "P", "In", "P", "Al", "P", "Al", "P", "In", "P", "In", "P", "Al", "P", "In", "P", "In", "P", "Al", "P", "Al", "P", "Al", "P", "Al", "P", "In", "P", "Al", "P", "Al", "P", "In", "P", "In", "P", "Al", "P", "Al", "P", "In", "P", "In", "P", "Al", "P", "In", "P", "In", "P", "Al", "P", "Al", "P", "Al", "P", "Al", "P", "In", "P", "Al", "P", "Al", "P"], "positions_A": [[-0.004, -0.009, 0.961], [0.002, 1.339, 3.007], [1.998, 2.732, 2.971], [1.999, 4.139, 0.944], [0.056, -0.061, 5.001], [0.006, 1.322, 7.008], [1.998, 2.733, 6.981], [1.998, 4.132, 4.973], [-0.011, 5.579, 0.949], [0.016, 6.919, 2.988], [1.999, 8.357, 3.015], [1.997, 9.874, 1.101], [-0.0, 5.538, 4.998], [0.012, 6.932, 7.0], [1.999, 8.36, 7.005], [1.998, 9.77, 5.009], [3.996, -0.009, 0.968], [3.992, 1.339, 3.011], [5.992, 2.722, 2.982], [5.992, 4.111, 0.93], [3.938, -0.062, 5.001], [3.989, 1.323, 7.003], [5.993, 2.724, 6.982], [5.993, 4.135, 4.977], [4.006, 5.588, 0.915], [3.98, 6.914, 2.972], [5.993, 8.288, 2.871], [5.99, 9.801, 0.921], [3.996, 5.543, 4.996], [3.984, 6.927, 7.014], [5.993, 8.313, 7.025], [5.993, 9.76, 4.939], [0.001, -0.107, 8.998], [0.007, 1.309, 10.996], [1.998, 2.723, 10.967], [1.998, 4.124, 8.976], [0.059, -0.067, 13.021], [0.003, 1.42, 14.973], [2.013, 2.811, 14.987], [2.0, 4.148, 12.945], [0.004, 5.518, 8.987], [0.011, 6.938, 10.966], [1.998, 8.363, 10.975], [1.999, 9.782, 8.988], [0.0, 5.534, 12.966], [0.016, 6.94, 14.969], [2.012, 8.361, 14.99], [2.002, 9.758, 12.976], [3.995, -0.107, 8.989], [3.989, 1.315, 10.977], [5.994, 2.713, 10.995], [5.993, 4.121, 8.99], [3.937, -0.07, 12.987], [3.992, 1.386, 14.945], [5.977, 2.811, 15.029], [5.994, 4.144, 12.977], [3.991, 5.523, 9.016], [3.983, 6.93, 11.02], [5.992, 8.313, 10.914], [5.992, 9.78, 8.969], [3.999, 5.531, 13.038], [3.996, 6.86, 15.149], [5.994, 8.301, 15.062], [5.989, 9.758, 12.987], [7.976, 0.044, 17.151], [7.886, 1.556, 19.18], [2.016, 2.965, 19.162], [2.11, 4.274, 17.006], [7.96, 0.181, 21.12], [7.991, 1.668, 22.979], [2.012, 2.975, 23.047], [1.996, 4.465, 21.216], [7.983, 5.595, 17.171], [0.003, 7.086, 19.204], [2.023, 8.59, 19.1], [1.998, 9.893, 16.945], [7.96, 5.722, 21.119], [7.883, 7.178, 22.968], [2.02, 8.563, 23.012], [2.002, 10.209, 21.068], [4.013, 0.04, 17.137], [4.104, 1.522, 19.187], [5.975, 2.965, 19.143], [5.881, 4.206, 17.128], [4.022, 0.169, 21.121], [3.994, 1.645, 22.969], [5.979, 2.967, 23.042], [5.993, 4.347, 21.097], [4.005, 5.629, 17.153], [3.994, 6.992, 19.108], [5.97, 8.583, 19.172], [5.997, 9.846, 16.995], [4.026, 5.719, 21.112], [4.11, 7.09, 23.058], [5.977, 8.568, 23.046], [5.982, 10.103, 21.226], [7.955, 0.169, 25.039], [7.884, 1.567, 27.156], [2.015, 2.976, 27.142], [2.096, 4.327, 24.982], [7.959, 0.2, 29.09], [7.992, 1.578, 31.007], [1.998, 2.879, 30.986], [1.998, 4.459, 29.221], [7.96, 5.713, 25.044], [0.005, 7.054, 27.19], [2.023, 8.564, 27.133], [1.998, 10.001, 25.074], [7.957, 5.727, 29.124], [7.868, 7.14, 31.007], [1.991, 8.508, 30.926], [2.001, 10.229, 29.072], [4.031, 0.17, 25.045], [4.107, 1.533, 27.183], [5.978, 2.965, 27.116], [5.895, 4.22, 25.075], [4.027, 0.191, 29.121], [3.995, 1.583, 31.021], [5.993, 2.869, 30.953], [5.993, 4.344, 29.075], [4.029, 5.701, 25.023], [3.996, 6.965, 27.046], [5.973, 8.556, 27.141], [5.993, 9.887, 24.987], [4.028, 5.726, 29.066], [4.114, 7.144, 30.951], [5.993, 8.558, 30.959], [5.991, 10.115, 29.173]]}, "run_times": ["HSE06 levels of the 32-atom cell in our DFT code (32 atoms): 12 s on 16 vCPUs (AMD EPYC)."]}